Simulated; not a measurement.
{"formula": "SrLaAgSe3", "space_group": "Pnma", "property": "refractive index and optical absorption", "method": {"name": "r²SCAN+rVV10 by independent particles, moved to HSE06's gap, without excitons, local fields, phonons or spin–orbit coupling", "program": "dft", "known_error": "In our tests on 54 crystals with direct gaps over 1.2 eV, it missed the refractive index measured below the gap by 3% on average, while Abbe numbers were about a quarter too high, and absorption near the edge was often only half the measured."}, "notes": ["r²SCAN+rVV10 misplaces the f levels of La, so the transitions from or to them are unreliable.", "The onsets share the error of HSE06's gap. In our tests on 80 compounds of Cu or Ag, HSE06 missed the measured gap by 0.35 eV on average, and was usually too narrow.", "The remaining notes are on the crystal's structure and ground state.", "r²SCAN+rVV10 puts Cu's and Ag's filled d levels too high, so such a compound's gap is typically 0.6 to 1.1 eV too narrow, and can close."], "values": {"refractive_index_at_long_wavelengths": 2.53, "electronic_permittivity": 6.4, "refractive_index_at_589_nm": 2.77, "refractive_index_at_589_nm_by_polarisation": {"along a": 2.74, "along b": 2.81, "along c": 2.77}, "birefringence_at_long_wavelengths": 0.027, "birefringence_at_589_nm": 0.068, "abbe_number": null, "onset_of_direct_absorption_at_1_per_μm_eV": 2.3, "onset_above_band_gap_eV": 0.14, "onset_of_direct_absorption_at_10_per_μm_eV": 3.19, "direct_absorption_at_589_nm_per_μm": 0, "efficiency_of_an_ideal_solar_cell_0.5_μm_thick_by_direct_absorption_percent": 13.8}, "structure": {"cell": {"a": 13.958, "b": 4.255, "c": 11.247}, "sites": [["Ag", "4c", 0.0029, 0.25, 0.0849], ["Sr", "4c", 0.2736, 0.25, 0.5411], ["La", "4c", 0.484, 0.25, 0.8263], ["Se", "4c", 0.1175, 0.25, 0.8815], ["Se", "4c", 0.149, 0.25, 0.2388], ["Se", "4c", 0.3892, 0.25, 0.0654]], "relaxed_in": "r²SCAN+rVV10", "starting_structure": "a calculated one from the Open Quantum Materials Database"}, "ground_state": {"method": "r²SCAN+rVV10", "program": "dft", "energy_above_hull_meV_per_atom": 35, "magnetic_order": "none"}, "notes_on_the_results": {"notes": ["Every transition is moved up by 0.41 eV, which makes the least direct gap 2.16 eV, as in HSE06. That is also its band gap.", "The transition across r²SCAN+rVV10's least direct gap, at Γ, is forbidden or nearly so: its Kane energy 2|p|²/m is under 0.01 eV. The first transition at that point whose mean Kane energy is 1 eV or more lies 0.14 eV higher.", "Some polarisation reaches 1 per μm at 2.26 eV, and at 2.60 eV all of them do, a spread of 0.34 eV. By axis, it is first reached at 2.60 eV along a, 2.26 eV along b and 2.55 eV along c. In between, the strongest absorption falls back to 1.9 per μm, at 2.50 eV.", "Up to 9 eV, the mean ε₂, smoothed by 0.1 eV, has peaks of 8.6 at 4.2 eV and 7.8 at 6.6 eV.", "The mean index rises by 0.2691 from 656 to 486 nm, for an Abbe number of 6.6, which doesn't count, since the crystal absorbs at or near those wavelengths.", "Sunlight (AM1.5G) offers 11.3 mA/cm² above the band gap of 2.16 eV, of which a film 500 nm thick on a mirror, with no reflection at its front, absorbs 8.1. With only the radiative loss of a perfect absorber with that gap, a film's efficiency would be 13.8%."]}, "run_times": {"this_property": ["HSE06 single point with band energies (24 atoms, 12 k-points, bands at 2 k-points): 54 s on 32 vCPUs (Intel Xeon).", "r²SCAN+rVV10 single point with independent-particle optics (24 atoms, 32 k-points, 363 bands, k·p interpolation between the k-points): 7.3 min on 4 vCPUs (Intel Xeon).", "r²SCAN+rVV10 single point with independent-particle optics (24 atoms, 32 k-points, 1 k-point for the optics, 112 empty bands): 38 s on 16 vCPUs (Intel Xeon).", "Together these used 68 vCPU-minutes."]}}